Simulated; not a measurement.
{"formula": "Mn3Pd3Au2", "space_group": "Cmmm", "property": "electric field gradients and quadrupole couplings", "method": {"name": "r²SCAN", "program": "our DFT code", "known_error": "These runs use our DFT code's usual PAW data, as the ground state did."}, "notes": ["The gradients are for atoms at rest. Vzz is the tensor's principal value of largest size. A coupling is the size of eQVzz/h, for the isotope's tabulated quadrupole moment Q (Stone, IAEA, INDC(NDS)-0833, 2021). A site's number counts its element's sites in the structure's order.", "Spin–orbit coupling is left out, which can move the gradients at and beside Au. In our tests it moved some heavy elements' by next to nothing, and Bi's in Bi₂Se₃ by over half.", "The gradients are those of the magnetic state, whose order, uneven filling of the orbitals or slight distortion can give a site a gradient or an asymmetry that the structure's symmetry forbids. Where it makes a site's atoms differ, the largest is given. An NQR line leaves out the hyperfine field of that order, which would split it.", "The remaining notes are on the crystal's structure and ground state.", "r²SCAN can give a metal moments that are too large, or that the real one lacks, and can choose the wrong order.", "r²SCAN's large moments on Mn made several metals' volumes over 5% too large in our tests."], "caution": "Some of these results are doubtful; see the notes after them.", "values": {"sites": {"Mn1": {"Vzz_1e21_V_per_m2": 3.3, "asymmetry": 0.05, "isotope": "55Mn", "quadrupole_coupling_size_MHz": 26.3, "highest_NQR_line_MHz": 7.9}, "Mn2": {"Vzz_1e21_V_per_m2": 0.47, "asymmetry": 0.23, "isotope": "55Mn", "quadrupole_coupling_size_MHz": 3.73, "highest_NQR_line_MHz": 1.11}, "Pd1": {"Vzz_1e21_V_per_m2": -4.96, "asymmetry": 0.59, "isotope": "105Pd", "quadrupole_coupling_size_MHz": 79.2, "highest_NQR_line_MHz": 22.4}, "Pd2": {"Vzz_1e21_V_per_m2": -2.68, "asymmetry": 0.4, "isotope": "105Pd", "quadrupole_coupling_size_MHz": 42.8, "highest_NQR_line_MHz": 12.5}, "Au": {"Vzz_1e21_V_per_m2": 12.2, "asymmetry": 0.92, "Vzz_axis": "at 21° to its shortest bond (to Mn)", "isotope": "197Au", "quadrupole_coupling_size_MHz": 161, "highest_NQR_line_MHz": 91.3}}}, "structure": {"cell": {"a": 7.778, "b": 7.909, "c": 4.031}, "sites": [["Mn", "2a", 0, 0, 0], ["Mn", "4j", 0, 0.2682, 0.5], ["Pd", "2b", 0.5, 0, 0], ["Pd", "4h", 0.2299, 0, 0.5], ["Au", "4e", 0.25, 0.25, 0]], "relaxed_in": "r²SCAN", "starting_structure": "a calculated one, made by putting other elements into a structure from the Materials Project or the Crystallography Open Database and relaxing it with the learned potential PET-OMat"}, "ground_state": {"method": "r²SCAN", "program": "our DFT code", "energy_above_hull_meV_per_atom": 12, "magnetic_order": "ferrimagnetic", "kind_of_order_is_decided_in_this_method": false}, "notes_on_the_results": {"notes": ["By Löwdin's projections in our DFT code, Au's d orbitals hold 9.69 electrons, and dxy + dx²−y² − (dxz + dyz)/2 − dz² is +0.01, with z along the axis of Vzz. These counts move charge from anions to cations, so they compare only between sites with like neighbours, and to about 0.03 electron. A positive imbalance makes Vzz more positive, but uneven p orbitals, which aren't counted, often outweigh it.", "The gradient at Pd1 and Pd2 is what is left of large parts that cancel. In our repeats of gradients over 0.3 × 10²¹ V/m² that passed our other checks, our DFT code's and VASP's sizes differed by over a quarter at 3 of 36 sites of Pd.", "The gradient at Au is less sure than the known error says. Those of linear gold(I) were 11 to 38% too small, and those of square-planar gold(III) up to 1.9 mm/s off, most of all where the measured one is near zero.", "At Mn1, Mn2, Pd1 and Pd2, a coarser mesh of k-points may change the gradient by up to a quarter, or by 0.04 × 10²¹ V/m² where it is small.", "Where the asymmetry is near 1, Vzz's sign and axis say little.", "The remaining notes are on the crystal's structure and ground state.", "The magnetic order is undecided, since the lowest states are too close to rank with confidence."]}, "run_times": {"this_property": ["Our DFT code, r²SCAN single point with electric field gradients (8 atoms, 3,146 k-points, spin-polarised): 90 s on 16 vCPUs (Intel Xeon).", "Our DFT code, r²SCAN single point with electric field gradients on a coarser k-mesh as a check (8 atoms, 1,408 k-points, spin-polarised): 36 s on 16 vCPUs (Intel Xeon).", "Our DFT code, r²SCAN single point (8 atoms, 800 k-points, spin-polarised): 53 s on 16 vCPUs (AMD EPYC).", "Together these used 48 vCPU-minutes."]}}